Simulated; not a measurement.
{"formula": "Tl2ZnSnS4", "space_group": "I-42m", "property": "orbital make-up of the electronic states", "method": {"name": "r²SCAN+rVV10, with Löwdin's projections of the states", "program": "our DFT code", "known_error": "In our tests on 61 crystals, our DFT code and VASP agreed within 0.05 eV on a centre and 1 point on a share nine times in ten, but another choice of orbitals often changes a share by 10 to 60% of itself, and typically moves a centre by 0.1 eV, or by 0.3 for an early metal's d and 0.7 for a metal's p."}, "notes": ["Our DFT code projects the states on free atoms' orbitals, made orthogonal by Löwdin's method, and our own script averages over energy, so counts and shares are approximate.", "A shell's centre is the mean energy of the middle 80% of its filled states, over all its element's atoms, and its marks are the means around their 10% and 90% points. Its count includes its share of the bonds, so a formally empty shell has one too.", "In our tests against measurement (in arXiv:1505.05245 and arXiv:2007.11150), r²SCAN put the d states of Zn and Cd 1.6 to 3.2 eV too high.", "Energies are from the valence-band top, and states are counted down to −17 eV. A shell may have gaps between its marks, so its centre is a mean and needn't be a level. Weight in a distant band can pull a mark far out, and the centre too.", "The shares of the highest filled and the lowest empty state are means over any states that are degenerate with them. Those within 0.3 eV can differ, since a flatter band nearby can outweigh that state.", "The rest of the states lies in shells that aren't named, such as most elements' outer s, or in no orbital, as between the atoms. Most metals' empty p shells aren't projected on, so their neighbours' counts and shares take in part of that weight.", "These states are calculated without spin–orbit coupling, which would split Sn 5p and Tl 6p.", "The remaining notes are on the crystal's structure and ground state.", "Without spin–orbit coupling, a narrow gap in r²SCAN+rVV10 of a compound of Sb, Te, Hg or Tl can be too wide as well as too narrow.", "With spin–orbit coupling a gap in r²SCAN+rVV10 is usually too narrow, so it needn't be nearer the real one than the gap without."], "structure": {"cell": {"a": 7.788, "c": 6.404}, "sites": [["Tl", "4c", 0, 0.5, 0], ["Zn", "2a", 0, 0, 0], ["Sn", "2b", 0, 0, 0.5], ["S", "8i", 0.1624, 0.1624, 0.2465]], "relaxed_in": "r²SCAN+rVV10", "starting_structure": "a calculated one, made by putting other elements into a structure from the Materials Project or the Crystallography Open Database and relaxing it with the learned potential PET-OMat"}, "values": {"filled_shells": {"Tl 6s": {"electrons_per_atom": 1.8, "centre_eV": -4.4, "lower_mark_eV": -6.7, "upper_mark_eV": -1.1}, "Tl 6p": {"electrons_per_atom": 1.0, "centre_eV": null, "lower_mark_eV": null, "upper_mark_eV": -1.7}, "Zn 3d": {"electrons_per_atom": 10.0, "centre_eV": -6.41, "lower_mark_eV": -6.8, "upper_mark_eV": -5.8}, "Sn 5s": {"electrons_per_atom": 1.2, "centre_eV": -8.55, "lower_mark_eV": -13.7, "upper_mark_eV": -5.7}, "Sn 5p": {"electrons_per_atom": 2.0, "centre_eV": null, "lower_mark_eV": null, "upper_mark_eV": -2.6}, "S 3p": {"electrons_per_atom": 4.7, "centre_eV": -2.48, "lower_mark_eV": -5.6, "upper_mark_eV": -1.0}}, "shares_within_0.3_eV_of_the_valence_band_top_percent": {"S 3p": 72, "Tl 6s": 24, "Tl 6p": 1, "Zn 3d": 1, "the rest": 2}, "shares_within_0.3_eV_of_the_conduction_band_bottom_percent": {"Tl 6p": 76, "S 3p": 6, "Sn 5p": 2, "Tl 6s": 1, "Sn 5s": 1, "the rest": 14}, "shares_of_the_highest_filled_state_percent": {"S 3p": 72, "Tl 6s": 26, "Zn 3d": 1, "the rest": 2}, "shares_of_the_lowest_empty_state_percent": {"Tl 6p": 81, "Sn 5p": 2, "S 3p": 2, "the rest": 15}}, "ground_state": {"method": "r²SCAN+rVV10", "program": "our DFT code", "energy_above_hull_meV_per_atom": 30, "magnetic_order": "none"}, "notes_on_the_results": {"notes": ["Part of Tl 6p lies far down, among the s bands, which pull its lower mark down to −13.0 eV, and can pull its centre too, which comes out at −5.06 eV, so neither is given as a value.", "Part of Sn 5p lies far down, among the s bands, which pull its lower mark down to −12.8 eV, and can pull its centre too, which comes out at −6.21 eV, so neither is given as a value."]}, "run_times": {"this_property": ["Our DFT code, r²SCAN+rVV10 single point with density of states (8 atoms, 5×5×5 k-mesh, 11×11×11 k-mesh for the density of states): 33 s on 16 vCPUs (Intel Xeon)."]}}